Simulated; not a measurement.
{"title": "A matched pair for the selective deposition of Ru: Ru(tmm)(CO)₃, with IMe as the inhibitor, on Ru(0001) and on SiO₂", "precursor": "Ru(tmm)(CO)₃ [tricarbonyl(trimethylenemethane)ruthenium]", "inhibitor": "IMe [1,3-dimethylimidazol-2-ylidene]", "co-reactant": "H₂ [hydrogen]", "series": ["Selective deposition: Ru(tmm)(CO)₃ [tricarbonyl(trimethylenemethane)ruthenium], after each inhibitor, on two surfaces. The first is bare Ru(0001), and the second is amorphous SiO₂ with 4.1 OH per nm²"], "method": "Plane-wave PAW DFT, on periodic slabs. Learned potentials quenched any glass and proposed the poses and paths, and r²SCAN+rVV10 refined the lowest, so it gives the structures, bond lengths and charges. The other functionals' energies are single points on those structures, with hybrids only where the slab has a gap. A lower pose or path may exist, and only a few sorts of first reaction were searched. On a layer those were up to three sorts at what is left of the surface, and one attack on the inhibitor.", "known_errors": "Such calculations failed our test of whether they predict a measured selectivity. A kinetic rule, which we fixed beforehand, turned their energies into a call of growth on one surface, on the other, or with no selectivity. It was right for 22 of 50 published cases (44%), where always saying “no selectivity” is right for 25. Of the 25 selective cases it got 6 and had 3 backwards, and it called 9 of the other 25 selective. Where all the functionals agreed it was right for 19 of 38. On 24 further cases it got 11, as does that same guess. This tests the slabs, the energies and that rule together, and says nothing of any one energy's accuracy. The simpler comparisons of rates that are given here weren't tested themselves, and neither they nor the methods' agreement should be read as a forecast of whether or where a film grows. Each surface is one small, ideal patch, which is taken to stay as it is. A rate is that of the most reactive site that was found, however scarce, so a face with few such sites can seem as reactive as one with many. Steps, grain boundaries, dirt, later reactions, the precursor's decomposition in the gas and the growth of nuclei are left out, so a ratio of first steps' rates isn't a film's selectivity. This method's transition states missed our check against measurements: r²SCAN+rVV10 put 18 of 19, mostly of small molecules on silicon and metals, lower against the gas than experiments do, and was off by 0.38 eV on average (76% of their mean size, or 3.7 decades in a rate at 250 °C), and rev-vdW-DF2 by 0.30 eV (59%). A second check judged r²SCAN+rVV10's mean errors by pass marks that we fixed beforehand. Its measurements are mostly of small molecules, and its desorptions mostly of weakly bound ones, near 200 K. The 55 free-energy barriers to desorption from metals were 22% off, mostly too high, which passes, but is no better than guessing one value for all (rev-vdW-DF2 was 30% off, mostly too low, and misses). Without Au and Ag r²SCAN+rVV10's error is 32%, which would miss. The 31 on bare oxides and graphite were 18% off, which passes (rev-vdW-DF2 was 29% off, and misses). The 20 prefactors of desorption were 1.5 decades off, mostly too high, which only just passes, but is no better than guessing one value for all. The 16 free-energy barriers to a first reaction on metals were 26% off, mostly too low, which misses (rev-vdW-DF2 was 26% off, mostly too low, and misses). The 14 free-energy barriers to a layer's decomposition on metals were 51% off, mostly too high, which misses, and is no better than guessing one value for all (rev-vdW-DF2 was 50% off, and misses). The worst was four times too high, in a perfect layer that left its fragments no free site, and 3 more layers gave no value. The 10 chances that a precursor reacts at a collision were 4.2 decades off, too high in 8, which misses, and is no better than guessing one value for all (rev-vdW-DF2 was 4.0 decades off, too high in 8, and misses). About half of those references are our estimates from the dose that saturates a face, whereas the calculation is for its best site. The 12 chances that H₂ or CH₄ reacts at a collision with a metal were 1.6 decades off, too high in 12, which passes (rev-vdW-DF2 was 1.0 decades off, too high in 10, and passes). The 43 full layers' densities were 27% off, which misses. On metals the outcome was right for 42 of 43 molecules that react on heating, and 18 of 27 that leave whole, which misses. Another 5 of its slowest cases hadn't ended. No rate was checked for a precursor of Mo, Ru or Hf, on a native oxide, or for any precursor on a layer. The SiO₂ slab isn't in its lowest form. The values here count from the slab as it was prepared, unless they say otherwise.", "definitions": "Energies are electronic ones, in eV, with no zero-point term. A binding energy, a top and a reaction energy count from the surface and the molecule apart, and are negative where they lie lower. A reaction's top is its highest saddle, or what stands in for one, and its products may lie higher still. Its barrier is that top above the whole molecule's bound state, as it's given. No barrier was searched between that state and the gas or a path's start, so the desorption barrier is taken as the binding's size. A reaction's values are those of the site where its path was followed, and its product may lie lower at another. A table of the fastest reaction's rates takes each method's own fastest at each temperature. But on a layer each reaction's way in from the gas was followed too, and gives the top where it's the harder step. A layer's loss counts from the intact layer, with any co-reactant apart. It's that of one of the better-held molecules, so a weaker one may go sooner, and the last ones later. A method that has no value for it is given r²SCAN+rVV10's in the fates. Those and the uptakes are a freshly dosed layer's, before any co-reactant. A star marks what is bound to the surface, and ·H a molecule or ligand that has taken up a hydrogen.", "rates": {"about": "Rates are by transition-state theory, from each named method's energies on r²SCAN+rVV10's structures, with a value for each temperature. The spread is the range of the methods' logarithms. rev-vdW-DF2 and optB88-vdW are close kin, so their agreement shows little. Gases are ideal, with their translation, rigid rotation, symmetry number and spin. Calculated vibrations are r²SCAN+rVV10's harmonic ones, of the whole molecule and of the surface's light atoms that it engages. A small imaginary one counts as real, and any under 50 cm⁻¹ is raised to that. Estimated vibrations come from a rule of ours, which turns a gas's rigid motions into soft vibrations and is fitted to calculated ones, so their prefactors are only typical ones. On 919 calculated states, most of them outside that fit, it misses the free energy's thermal part by 12% on average (about 13-fold in a rate at 280 °C), and by far more with bulky ligands, so it's shifted to match a like calculated state where there is one. For a bulky precursor that is bonded or reacting on an insulator's layer, that shift instead comes from fits of ours to how tightly its structure is held, made on about 4,000 calculated states. With each face left out in turn, they miss those states' thermal part by 5% on average (about threefold in a rate at 250 °C). They're less sure in the most crowded states, and at a top that is no saddle. On a conductor's layer the same fits are used, and are less sure, since they were made on insulators. They're corrected there by half of their mean miss on the clean face, for that precursor or else for others. Every site is taken to cover 0.2 nm², to match the calculated one, to ignore its neighbours and to trap each molecule that strikes it while it's empty. Desorption follows from that by detailed balance. “At once” marks a constant over kT/h, about 10¹³ s⁻¹, where this theory fails and no spread is given. A reaction's rate is how fast an unreacted site is converted for good, if that were its only reaction. A product can fall back until its by-product leaves, or until a further step uses it up, which is assumed to take a second. Only the time that a site spends unreacted is counted, so a rate can exceed that step's. A layer's group that leaves as a molecule counts as lost only once it's in the gas. An H atom that splits off an arriving molecule on a metal is assumed not to return. The rate includes the wait for a molecule, so it can't exceed the collisions, and methods that all reach that limit may still differ on the barrier. Tunnelling, other conformers and a weakly bound molecule's free gliding are left out, so the spread isn't the whole error. These are single steps on an ideal face, and not rates of growth.", "celsius": [150, 250, 350], "pressures_Pa": {"precursor": 10, "inhibitor": 100, "co-reactant": 100}}, "surfaces": {"Ru(0001)": {"is": "bare Ru(0001)", "work_function_eV": {"r²SCAN+rVV10": 5.15}}, "SiO₂": {"is": "amorphous SiO₂ with 4.1 OH per nm²", "note": "This is one patch of 1.5 nm² of one glass, whose sites differ from each other and from other patches'. It has strained small rings, and hollows about 5 Å deep.", "its_form_here": "These are the values of another form of the surface, 0.02 eV below the prepared one in r²SCAN+rVV10, to which it relaxed once a molecule was taken off.", "slab's_band_edges_from_the_vacuum_eV": {"r²SCAN+rVV10": {"highest_filled": -7.92, "lowest_empty": -1.73}, "HSE06-D3(BJ)": {"highest_filled": -8.86, "lowest_empty": -1.55}}}}, "precursor_on_the_clean_surfaces": {"Ru(0001)": {"cell": "1.01 nm², 64 atoms before the gas, 3×3 k-points and 540 eV", "doubts": ["Some of these results are doubtful; see the notes after them."], "whole_molecule": {"held_by": "10 bonds between its C and the face's Ru, 3 bonds between its Ru and the face's Ru and 1 bond between its O and the face's Ru", "shortest_distances_Å": {"its C to the face's Ru": 2.0, "its Ru to the face's Ru": 2.66, "its O to the face's Ru": 2.19}, "its_most_stretched_bond": "Ru–C, by 61%", "bader_charge_of_the_bound_molecule_e": -1.39, "binding_energy_eV": {"r²SCAN+rVV10": -4.17, "rev-vdW-DF2": -3.54, "optB88-vdW": -3.2, "spread": "0.97 eV (23%)"}, "vibrations": "calculated", "desorption": {"log10_prefactor_per_second_at_250_C": 18.9, "log10_rate_constant_per_second": {"r²SCAN+rVV10": [-32.3, -22.5, -15.8], "rev-vdW-DF2": [-24.7, -16.3, -10.7], "optB88-vdW": [-20.7, -13.1, -8.0], "spread": [11.6, 9.4, 7.8]}}}, "fastest_reaction_by_r²SCAN+rVV10_at_250_C": {"equation": "Ru(tmm)(CO)₃ → C₇H₅O₃Ru* + H*, by C–H scission", "doubts": ["Its top is the highest structure on the lowest way through all that DFT's search calculated, and may be no true saddle.", "Some of these results are doubtful; see the notes after them."], "sort": "scission of one of its C–H bonds", "lengths_at_its_top_Å": {"C–H, parting": 1.57}, "bader_charge_of_the_gas's_atoms_at_its_end_e": -1.74, "reaction_energy_eV": {"r²SCAN+rVV10": -4.55, "rev-vdW-DF2": -3.88, "optB88-vdW": -3.49, "spread": "1.06 eV (23%)"}, "vibrations": "calculated", "log10_prefactor_per_second_at_250_C": 13.1, "notes_on_the_results": {"doubts": ["An approximate top stands in for its transition state, so its rate is rough."]}}, "other_reactions": [{"equation": "Ru(tmm)(CO)₃ → Ru(tmm)(CO)₂* + CO*", "doubts": ["Some of these results are doubtful; see the notes after them."], "r²SCAN+rVV10": {"reaction_energy_eV": -4.26}, "notes_on_the_results": {"doubts": ["At 250 °C its product mostly falls back.", "Its top has no imaginary vibration among the atoms that were moved, so it's very flat, or needs more of the face to move.", "Its reaction energy is that of a lower form of the product, to which no way was calculated."]}}], "notes_on_the_results": {"doubts": ["The bound molecule has a bond far longer than in the gas (Ru–C, by 61%), so it's only loosely called whole. Its binding, and the barriers that count from it, are those of a molecule that has already opened or partly come apart."]}}, "SiO₂": {"cell": "1.45 nm², 101 atoms before the gas, 1×1 k-points and 540 eV", "whole_molecule": {"held_by": "1 hydrogen bond between its O and the face's H", "shortest_distances_Å": {"its O to the face's H": 2.04}, "bader_charge_of_the_bound_molecule_e": 0.04, "binding_energy_eV": {"r²SCAN+rVV10": -0.86, "rev-vdW-DF2": -0.73, "optB88-vdW": -1.06, "HSE06-D3(BJ)": -0.93, "ωB97M-V": -0.89, "spread": "0.33 eV (38%)"}, "vibrations": "calculated", "desorption": {"log10_prefactor_per_second_at_250_C": 17.6, "log10_rate_constant_per_second": {"r²SCAN+rVV10": [8.8, 10.5, 11.6], "rev-vdW-DF2": [10.3, 11.7, 12.7], "optB88-vdW": [6.3, 8.5, 9.9], "HSE06-D3(BJ)": [7.9, 9.8, 11.0], "ωB97M-V": [8.4, 10.2, 11.4], "spread": [4.0, 3.2, 2.8]}}}, "fastest_reaction_by_r²SCAN+rVV10_at_250_C": {"equation": "O–H* + Ru(tmm)(CO)₃ → O–Ru(CO)₃(tmm·H)*", "doubts": ["Some of these results are doubtful; see the notes after them."], "sort": "addition of the face's O–H to its tmm ligand and its Ru", "lengths_at_its_top_Å": {"O–H, parting": 1.51, "H–C, forming": 1.3, "Ru–O, forming": 3.41}, "bader_charge_of_the_gas's_atoms_at_its_end_e": 0.73, "reaction_energy_eV": {"r²SCAN+rVV10": -1.23, "rev-vdW-DF2": -1.05, "optB88-vdW": -1.39, "HSE06-D3(BJ)": -1.19, "ωB97M-V": -1.33, "spread": "0.34 eV (28%)"}, "vibrations": "calculated", "log10_prefactor_per_second_at_250_C": 12.0, "notes_on_the_results": {"doubts": ["By r²SCAN+rVV10 at 250 °C its product mostly falls back, so its rate rests on the assumed further step, and would be higher if that is quicker.", "Its reaction energy is that of a lower form of the product, to which no way was calculated."]}}, "other_reactions": [{"equation": "Ru(tmm)(CO)₃ → Ru(tmm)(CO)₂* + CO", "doubts": ["Some of these results are doubtful; see the notes after them."], "r²SCAN+rVV10": {"reaction_energy_with_the_by_product_in_the_gas_eV": 0.93}, "notes_on_the_results": {"doubts": ["Its saddle is very loose, or another motion's."]}}]}}, "inhibitor_on_the_clean_surfaces": {"Ru(0001)": {"cell": "1.01 nm², 64 atoms before the gas, 3×3 k-points and 510 eV", "whole_molecule": {"held_by": "2 bonds between its N and the face's Ru and 5 bonds between its C and the face's Ru", "shortest_distances_Å": {"its N to the face's Ru": 2.07, "its C to the face's Ru": 2.12}, "its_most_stretched_bond": "N–C, by 7%", "bader_charge_of_the_bound_molecule_e": -0.5, "binding_energy_eV": {"r²SCAN+rVV10": -3.14, "rev-vdW-DF2": -2.76, "optB88-vdW": -2.58, "spread": "0.56 eV (18%)"}, "vibrations": "calculated", "desorption": {"log10_prefactor_per_second_at_250_C": 19.6, "log10_rate_constant_per_second": {"r²SCAN+rVV10": [-17.5, -10.4, -5.6], "rev-vdW-DF2": [-13.1, -6.8, -2.6], "optB88-vdW": [-11.0, -5.1, -1.1], "spread": [6.5, 5.3, 4.5]}}}, "fastest_reaction_by_r²SCAN+rVV10_at_250_C": {"equation": "IMe → C₅H₇N₂* + H*, by C–H scission", "doubts": ["Some of these results are doubtful; see the notes after them."], "sort": "scission of one of its C–H bonds", "lengths_at_its_top_Å": {"C–H, parting": 1.46}, "bader_charge_of_the_gas's_atoms_at_its_end_e": -0.5, "reaction_energy_eV": {"r²SCAN+rVV10": -3.33, "rev-vdW-DF2": -2.96, "optB88-vdW": -2.88, "spread": "0.45 eV (14%)"}, "vibrations": "calculated", "log10_prefactor_per_second_at_250_C": 14.3, "notes_on_the_results": {"doubts": ["By r²SCAN+rVV10 at 250 °C its H could return within a second, so its rate holds only if that H is carried off.", "Its reaction energy is that of a lower form of the product, to which no way was calculated."]}}}, "SiO₂": {"cell": "1.45 nm², 101 atoms before the gas, 1×1 k-points and 540 eV", "whole_molecule": "No adsorbed state in which it stays whole is given.", "fastest_reaction_by_r²SCAN+rVV10_at_250_C": {"equation": "O–H* + IMe → O* and (IMe·H)*", "doubts": ["Some of these results are doubtful; see the notes after them."], "sort": "protonation of its carbene by the face's O–H", "bader_charge_of_the_gas's_atoms_at_its_end_e": 0.66, "reaction_energy_eV": {"r²SCAN+rVV10": -2.14, "rev-vdW-DF2": -2.17, "optB88-vdW": -2.38, "HSE06-D3(BJ)": -2.19, "ωB97M-V": -2.01, "spread": "0.37 eV (17%)"}, "vibrations": "calculated", "notes_on_the_results": {"doubts": ["No barrier was found on the path to its product, so its rate is an upper limit."]}}, "notes_on_the_results": {"doubts": ["No bound state of the whole molecule was found, as the poses that DFT relaxed reacted."]}}}, "inhibitor_layers": {"Ru(0001)": {"form": "a layer of C₅H₇N₂ from IMe, held by C–Ru bonds (IMe → C₅H₇N₂* + ½ H₂)", "molecules_in_the_cell": 6, "molecules_per_nm2": 3.8, "height_Å": 5.3, "bonds_to_the_face": {"C–Ru": {"for_each_molecule": 2.2, "mean_Å": 2.13}}, "share_of_the_face_hidden_from_above": 0.98, "widest_opening_from_above_Å": 0.9, "widest_opening_with_one_missing_Å": 2.9, "energy_of_adding_the_first_eV": {"r²SCAN+rVV10": -2.67, "rev-vdW-DF2": -2.42, "optB88-vdW": -2.41, "spread": "0.26 eV (10%)"}, "loss_by_H₂": {"equation": "C₅H₇N₂* + H₂ → IMe + H*", "doubts": ["Some of these results are doubtful; see the notes after them."], "note": "In r²SCAN+rVV10 its top is crossed far faster than this, and the rate is set by the escape of what leaves.", "reaction_energy_with_the_by_product_adsorbed_eV": {"r²SCAN+rVV10": -0.37, "rev-vdW-DF2": -0.2, "optB88-vdW": -0.12, "spread": "0.25 eV (68%)"}, "reaction_energy_with_the_by_product_in_the_gas_eV": {"r²SCAN+rVV10": 1.47, "rev-vdW-DF2": 1.31, "optB88-vdW": 1.46, "spread": "0.16 eV (11%)"}, "the_same_with_the_product_settled_to_a_lower_form_which_the_rates_do_not_use_eV": {"r²SCAN+rVV10": 1.34, "rev-vdW-DF2": 1.17, "optB88-vdW": 1.31, "spread": "0.17 eV (13%)"}, "vibrations": "calculated", "notes_on_the_results": {"doubts": ["Its saddle is very loose, or another motion's.", "The layer is crowded, in that its weakest molecule gains 1.6 eV less than a lone one in r²SCAN+rVV10. Any one molecule's loss can relieve that, so a fast loss may only thin the layer."]}}}, "SiO₂": {"form": "a layer of C₅H₉N₂ from IMe, in place of some of the face's H (IMe + H* → C₅H₉N₂*)", "doubts": ["Some of these results are doubtful; see the notes after them."], "molecules_in_the_cell": 1, "molecules_per_nm2": 0.7, "height_Å": 2.6, "share_of_the_face_hidden_from_above": 0.25, "widest_opening_from_above_Å": 9.8, "face's_protons_left_in_the_cell": {"O–H": 5}, "energy_of_adding_the_first_eV": {"r²SCAN+rVV10": -2.24, "rev-vdW-DF2": -2.24, "optB88-vdW": -2.5, "HSE06-D3(BJ)": -2.26, "ωB97M-V": -2.17, "spread": "0.33 eV (15%)"}, "notes_on_the_results": {"doubts": ["The layer that we call full hides 25% of the face, not counting the face's own groups, and has an opening 9.8 Å wide. One more molecule can be added, and only our criterion on its energy stops the layer there."]}}}, "precursor_on_a_full_layer": {"Ru(0001)": {"cell": "1.57 nm², with 184 atoms in the slab and its layer, 2×2 k-points and a cutoff of 540 eV", "whole_molecule": {"held_by": "no bond or hydrogen bond, going by distances", "shortest_distances_Å": {"its H to an inhibitor's C": 2.6}, "height_of_its_Ru_above_the_undisturbed_layer's_highest_heavy_atom_Å": 3.3, "bader_charge_of_the_bound_molecule_e": -0.05, "binding_energy_eV": {"r²SCAN+rVV10": -0.54, "rev-vdW-DF2": -0.45, "optB88-vdW": -0.64, "spread": "0.19 eV (35%)"}, "vibrations": "estimated", "desorption": {"log10_rate_constant_per_second": {"r²SCAN+rVV10": [12.4, "at once", "at once"], "rev-vdW-DF2": ["at once", "at once", "at once"], "optB88-vdW": [11.2, 12.5, "at once"]}}}}, "SiO₂": {"note": "These take the layer as given, though r²SCAN+rVV10 doesn't show it to stay at 350 °C.", "cell": "1.45 nm², with 116 atoms in the slab and its layer, 1×1 k-points and a cutoff of 540 eV", "not_searched": ["The products of an attack at a lone pair of the inhibitor's N didn't keep their bonds as DFT relaxed them."], "whole_molecule": {"held_by": "hydrogen bonding of its O to the face's H", "shortest_distances_Å": {"its O to the face's H": 2.24}, "height_of_its_Ru_above_the_undisturbed_layer's_highest_heavy_atom_Å": 0.9, "bader_charge_of_the_bound_molecule_e": 0.01, "binding_energy_eV": {"r²SCAN+rVV10": -0.71, "rev-vdW-DF2": -0.64, "optB88-vdW": -0.9, "HSE06-D3(BJ)": -0.73, "ωB97M-V": -0.75, "spread": "0.26 eV (37%)"}, "vibrations": "estimated", "desorption": {"log10_prefactor_per_second_at_250_C": 17.6, "log10_rate_constant_per_second": {"r²SCAN+rVV10": [10.4, 11.8, 12.7], "rev-vdW-DF2": [11.3, 12.5, "at once"], "optB88-vdW": [8.2, 10.0, 11.2], "HSE06-D3(BJ)": [10.2, 11.6, 12.5], "ωB97M-V": [10.0, 11.4, 12.4], "spread": [3.1, 2.5, null]}}}, "fastest_reaction_by_r²SCAN+rVV10_at_250_C": {"equation": "O–H* + Ru(tmm)(CO)₃ → O–Ru(CO)₃(tmm·H)*", "doubts": ["Some of these results are doubtful; see the notes after them."], "sort": "addition of the face's O–H to its tmm ligand and its Ru", "lengths_at_its_top_Å": {"O–H, parting": 1.08, "H–C, forming": 1.64, "Ru–O, forming": 2.38}, "reaction_energy_eV": {"rev-vdW-DF2": -0.33, "optB88-vdW": -0.71, "HSE06-D3(BJ)": -0.5, "ωB97M-V": -0.64}, "vibrations": "calculated and estimated", "log10_prefactor_per_second_at_250_C": 12.0, "notes_on_the_results": {"doubts": ["By r²SCAN+rVV10 at 250 °C its product mostly falls back, so its rate rests on the assumed further step, and would be higher if that is quicker."]}}}}, "precursor_on_a_layer_with_one_molecule_missing": {"Ru(0001)": {"cell": "1.57 nm², with 170 atoms in the slab and its layer, 2×2 k-points and a cutoff of 540 eV", "not_searched": ["The products of scission of its Ru–CO bond didn't keep their bonds as DFT relaxed them."], "whole_molecule": {"held_by": "no bond or hydrogen bond, going by distances", "shortest_distances_Å": {"its H to an inhibitor's H": 2.09}, "height_of_its_Ru_above_the_undisturbed_layer's_highest_heavy_atom_Å": 1.5, "bader_charge_of_the_bound_molecule_e": -0.07, "binding_energy_eV": {"r²SCAN+rVV10": -0.86, "rev-vdW-DF2": -0.7, "optB88-vdW": -0.98, "spread": "0.28 eV (33%)"}, "vibrations": "estimated", "desorption": {"log10_prefactor_per_second_at_250_C": 17.6, "log10_rate_constant_per_second": {"r²SCAN+rVV10": [8.6, 10.3, 11.5], "rev-vdW-DF2": [10.5, 11.9, 12.8], "optB88-vdW": [7.3, 9.2, 10.6], "spread": [3.2, 2.7, 2.2]}}}}, "SiO₂": "The cell holds one molecule, so this is the clean surface."}, "comparison": {"about": "These are calculated steps on ideal slabs, and no forecast of whether or where a film grows, even where the methods agree. A rule that we built on such steps called 22 of 50 published cases of selective deposition rightly (44%), where always saying “no selectivity” gets 25. What follows comes from the same states as the rates above. The precursor's uptake is how often an empty site gains it for at least a second. Where the bound molecule stays that long, every collision is assumed to count, less any that a calculated saddle before that state turns back. Otherwise it's the collisions times the chance of its likeliest reaction that leaves its central atom there. It has a range where a product can fall back or carry that atom off, or where the whole molecule, if it ignored its neighbours, would fill most sites but leaves within a second, as the further step that uses that state up takes a second or no time. Where r²SCAN+rVV10 has a by-product leave within that second, its calculated exit is the further step, and gives no range. By our own criterion the inhibitor stays where a lone molecule takes the layer's form within 100 s at 100 Pa, and then can't return to the gas within a second. A form that loses an H to a metal, or an acidic one to a bare metallic nitride's N or a metal's adsorbed O (whose hop to the metal is assumed), stays instead unless it's over 0.2 eV uphill in free energy, with that H adsorbed or gone as H₂ at 0.1 Pa, and always where we lack the H's energy. The layer is then taken to be complete, unless heat removes one of its molecules, or takes one over the top of a scission on a metal (other than a β hydrogen's), within a second, which may only thin it, and the precursor then has no rate. Nor has it where a form that wouldn't last crosses such a top, or loses one of two fragments other than H, sooner than it returns to the gas. Otherwise, where no form stays the surface is taken to be clean, though a few molecules may still break there, and where only another form does, whose layer wasn't calculated, the precursor has no rate. A layer is full by our own cut-off on what a further molecule gains, and a missing molecule's site is as it was before the inhibitor came. Further bonds, cross-links and reactions of a molecule's leftover ligands are left out, and only a few sorts of loss were searched. A form that has given off a by-product is assumed not to return, though on a hydroxylated oxide it might, by taking a neighbouring OH's proton.", "the_inhibitor's_fate": {"Ru(0001)": {"note": "These leave out its decomposition, which has no calculated rate.", "r²SCAN+rVV10": ["stays unless it decomposes", "stays unless it decomposes", "stays unless it decomposes"], "rev-vdW-DF2": ["stays unless it decomposes", "stays unless it decomposes", "stays unless it decomposes"], "optB88-vdW": ["stays unless it decomposes", "stays unless it decomposes", "stays unless it decomposes"]}, "SiO₂": {"note": "These leave out its decomposition, which has no calculated rate.", "r²SCAN+rVV10": ["stays", "stays", "doesn't stay"], "rev-vdW-DF2": ["stays", "stays", "doesn't stay"], "optB88-vdW": ["stays", "stays", "stays"], "HSE06-D3(BJ)": ["stays", "stays", "doesn't stay"], "ωB97M-V": ["stays", "stays", "doesn't stay"]}}, "log10_of_the_precursor's_uptake_on_Ru(0001)_over_that_on_SiO₂": {"without the inhibitor": {"r²SCAN+rVV10": [7.6, 8.0, "7.0 to 9.6"], "rev-vdW-DF2": [8.5, "7.9 to 9.6", "7.5 to 11.0"], "optB88-vdW": [4.5, "4.7 to 6.4", "4.8 to 8.3"], "spread": [4.0, 3.3, 2.7]}}, "at_250_C": {"the inhibitor": "By r²SCAN+rVV10, on Ru(0001) the inhibitor stays unless it decomposes, and on SiO₂ it stays. On Ru(0001) no rate is given for the layer's loss by heat. On SiO₂ one more molecule would still lower the free energy, by about 0.2 eV, so a real layer may be denser, and may block better. On SiO₂ the layer that we call full hides only 25% of the face, not counting any groups of the face's own. On SiO₂ no rate is given for the layer's loss by heat or H₂. The film's own surface is like Ru(0001), so in this model further doses of the inhibitor would fare on the film as they do there.", "without the inhibitor": "By r²SCAN+rVV10, on Ru(0001) the precursor binds by 4.2 eV and stays, and is assumed to be taken up at every collision, which is an upper limit, as any barrier on its way in is left out. On Ru(0001) its bound state already has a bond far longer than in the gas, and so is partly reacted. On SiO₂ the precursor is taken up by reacting (O–H* + Ru(tmm)(CO)₃ → O–Ru(CO)₃(tmm·H)*), at about 10^-4 s⁻¹. Its calculated uptake is at least tenfold faster on Ru(0001) by all 3 methods."}}, "run_times": {"about": "Measured hours of all the calculations that this pair draws on, most of which other records share. A card is a GPU.", "programs": ["dft", "dft", "PET-MAD-S 1.6.0", "dft-python", "simple-dftd3 1.7"], "r²SCAN+rVV10": {"core_hours": 1376.3}, "rev-vdW-DF2": {"core_hours": 299.6}, "optB88-vdW": {"core_hours": 316.75}, "HSE06-D3(BJ)": {"core_hours": 16.49, "card_hours": 0.06}, "ωB97M-V": {"core_hours": 59.36, "card_hours": 0.16}, "searches, and other runs": {"core_hours": 542.93, "card_hours": 0.22}}}